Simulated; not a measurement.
{"formula": "OsSe2Br12", "space_group": "C2/m", "property": "refractive index and optical absorption", "method": {"name": "r²SCAN+rVV10 by independent particles, moved to HSE06's gap, without excitons, local fields, phonons or spin–orbit coupling", "program": "dft", "known_error": "We have no test on magnets, and in our tests on 54 other crystals with direct gaps over 1.2 eV, it missed the refractive index measured below the gap by 3% on average."}, "notes": ["Spin–orbit coupling, which is left out, may change the gap and this spectrum.", "The onsets share the error of HSE06's gap. In our one test on a magnet of a 4d or 5d metal HSE06's gap was about 2 eV wider than the measured one, and in 44 magnetic insulators of 3d metals it missed by 0.7 eV on average.", "The remaining notes are on the crystal's structure and ground state.", "Without a U, the gap in r²SCAN+rVV10 of a compound with moments on an open d shell can be several times too narrow.", "The magnetic orders were compared without spin–orbit coupling, which is strong on Os, and can change which is lowest.", "r²SCAN+rVV10 can choose the wrong magnetic order, or give one to a crystal that really has none."], "caution": "Some of these results are doubtful; see the notes after them.", "structure": {"cell": {"a": 14.012, "b": 11.118, "c": 6.427, "beta": 114.08}, "sites": [["Os", "2a", 0, 0, 0], ["Se", "4i", 0.2837, 0, 0.2804], ["Br", "4i", 0.1213, 0, 0.8074], ["Br", "4i", 0.3597, 0, 0.6851], ["Br", "8j", 0.1095, 0.1572, 0.2643], ["Br", "8j", 0.1246, 0.3373, 0.7915]], "relaxed_in": "r²SCAN+rVV10", "starting_structure": "a calculated one from the Materials Project"}, "values": {"refractive_index_at_long_wavelengths": 2.54, "electronic_permittivity": 6.46, "refractive_index_at_589_nm": 2.93, "refractive_index_at_589_nm_by_polarisation": {"along b": 2.76, "along c": 2.82, "perpendicular to the bc plane": 3.2}, "birefringence_at_long_wavelengths": 0.206, "birefringence_at_589_nm": 0.443, "abbe_number": null, "onset_of_direct_absorption_at_1_per_μm_eV": 1.37, "onset_above_band_gap_eV": 0.03, "onset_of_direct_absorption_at_10_per_μm_eV": 1.38, "direct_absorption_at_589_nm_per_μm": 3.6, "efficiency_of_an_ideal_solar_cell_0.5_μm_thick_by_direct_absorption_percent": 23.0}, "ground_state": {"method": "r²SCAN+rVV10", "program": "dft", "energy_above_hull_meV_per_atom": 2, "magnetic_order": "antiferromagnetic"}, "notes_on_the_results": {"notes": ["Every transition is moved up by 0.88 eV, which makes the least direct gap 1.37 eV, as in HSE06. The band gap in HSE06 is 1.34 eV, and without phonons nothing is absorbed between the two.", "The transition across r²SCAN+rVV10's least direct gap is forbidden or nearly so: its Kane energy 2|p|²/m is under 0.01 eV. The first transition at that point whose mean Kane energy is 1 eV or more lies 1.90 eV higher. But absorption is strong just above that gap, so the transition across the least direct gap doesn't describe the edge.", "Some polarisation reaches 1 per μm at 1.37 eV, and each has done so by 1.81 eV. But they don't all reach it at once until 2.22 eV.", "Up to 8 eV, the mean ε₂, smoothed by 0.1 eV, has peaks of 4.7 at 2.8 eV, 8.1 at 4.1 eV and 2.3 at 6.9 eV.", "Light of 589 nm lies above the direct gap, so the index there is the real part of a complex one, which we haven't tested and which can change fast with the wavelength. The mean index rises by 0.3400 from 656 to 486 nm, for an Abbe number of 5.7, which doesn't count, since the crystal absorbs at or near those wavelengths.", "Sunlight (AM1.5G) offers 35.0 mA/cm² above the band gap of 1.34 eV, of which a film 500 nm thick on a mirror, with no reflection at its front, absorbs 24.1. With only the radiative loss of a perfect absorber with that gap, a film's efficiency would be 23.0%. That is as uncertain as the absorption near the edge.", "The shift exceeds the gap that it corrects, so the strength of the absorption near the edge is uncertain. Where that absorption is strong, the index is uncertain too, even at long wavelengths. In a magnet one shift for all transitions is crude, and those within an ion's own shell, which colour many such crystals, are missing. If p, d or f levels of Os form a band edge, spin–orbit coupling mixes them, which can brighten a weak or forbidden transition, though not one that parity forbids, and can shrink the spread between polarisations."]}, "run_times": {"this_property": ["HSE06 single point with band energies (30 atoms, 9 k-points, bands at 6 k-points, spin-polarised): 64 s on 32 vCPUs (AMD EPYC).", "r²SCAN+rVV10 single point with independent-particle optics (30 atoms, 48 k-points, 301 bands, k·p interpolation between the k-points, spin-polarised): 2.5 min on 16 vCPUs (AMD EPYC).", "r²SCAN+rVV10 single point with independent-particle optics (30 atoms, 48 k-points, 1 k-point for the optics, 49 empty bands, spin-polarised): 96 s on 16 vCPUs (AMD EPYC).", "Together these used 99 vCPU-minutes."]}}